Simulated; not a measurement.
{"formula": "TiTa2Ru3", "space_group": "P4/mmm", "property": "Mössbauer parameters", "of": {"nucleus": "99Ru"}, "method": {"name": "r²SCAN", "program": "dft", "known_error": "In our tests its isomer shifts missed 11 measured ones by 0.06 mm/s on average, of a range of 1.9."}, "notes": ["The parameters are for atoms at rest. Velocities are for the γ ray of 89.4 keV. The coupling is eQVzz, for the excited level's tabulated quadrupole moment Q of +231 mb (Stone, IAEA, INDC(NDS)-0833, 2021). A site's number counts its element's sites in the structure's order.", "The hyperfine field rests on the calculated magnetic order, leaves out its orbital and dipolar parts, which can be as large, and isn't given as a value. In our tests on two oxides, with parallel spins, it was 0.9 and 2.9 times the measured one.", "The isomer shift is against Ru metal, from the density at the nucleus by a straight line that is fitted to the measured shifts of 11 sites. Four of those are complex ions, which we calculated in salts of our own choice. We haven't compared this nucleus's calculated couplings with measured ones.", "Spin–orbit coupling is left out, which can move the gradients at and beside Ta. In our tests it moved some heavy elements' by next to nothing, and Bi's in Bi₂Se₃ by over half.", "The gradients are those of the magnetic state, whose order, uneven filling of the orbitals or slight distortion can give a site a gradient or an asymmetry that the structure's symmetry forbids."], "caution": "The crystal's structure or ground state is in some doubt; see the notes after the results.", "structure": {"cell": {"a": 3.068, "c": 9.721}, "sites": [["Ti", "1a", 0, 0, 0], ["Ta", "2g", 0, 0, 0.3277], ["Ru", "1d", 0.5, 0.5, 0.5], ["Ru", "2h", 0.5, 0.5, 0.1576]], "relaxed_in": "r²SCAN", "starting_structure": "a calculated one from the Alexandria database"}, "values": {"sites": {"Ru1": {"isomer_shift_mm_per_s": -0.01, "quadrupole_coupling_mm_per_s": 0.06, "Vzz_1e21_V_per_m2": 0.78, "asymmetry": 0, "Vzz_axis": "along c", "contact_hyperfine_field_T": null}, "Ru2": {"isomer_shift_mm_per_s": 0.02, "quadrupole_coupling_mm_per_s": 0.17, "Vzz_1e21_V_per_m2": 2.23, "asymmetry": 0, "Vzz_axis": "along c", "contact_hyperfine_field_T": null}}, "mean_isomer_shift_mm_per_s": 0.01}, "ground_state": {"method": "r²SCAN", "program": "dft", "energy_above_hull_meV_per_atom": 53, "magnetic_order": "antiferromagnetic", "kind_of_order_is_decided_in_this_method": false}, "notes_on_the_results": {"notes": ["At Ru1 the calculation gives a contact hyperfine field of size 2.3 T.", "At Ru2 the calculation gives a contact hyperfine field of size 0.7 T.", "By Löwdin's projections, Ru1's d orbitals hold 7.34 electrons, and dxy + dx²−y² − (dxz + dyz)/2 − dz² is −0.07, with z along the axis of Vzz; Ru2's d orbitals hold 7.38 electrons, and dxy + dx²−y² − (dxz + dyz)/2 − dz² is −0.04, with z along the axis of Vzz. These counts move charge from anions to cations, so they compare only between sites with like neighbours, and to about 0.03 electron. A positive imbalance makes Vzz more positive, but uneven p orbitals, which aren't counted, often outweigh it.", "The remaining notes are on the crystal's structure and ground state.", "The magnetic order is undecided, since the lowest states are too close to rank with confidence. DFT often gives a metal weak moments that the real one lacks, so this one's may not be real."]}, "run_times": {"this_property": ["r²SCAN single point with electric field gradients, 2 runs (12 atoms, spin-polarised): 26 s (512 k-points) and 40 s (1,024 k-points) on 16 vCPUs (AMD EPYC).", "r²SCAN single point (12 atoms, 512 k-points, spin-polarised): 32 s on 16 vCPUs (AMD EPYC).", "Together these used 26 vCPU-minutes."]}}